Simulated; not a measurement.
{"formula": "TlZnBr3", "space_group": "P1", "property": "spin–orbit splittings at the band edges", "method": {"name": "r²SCAN with spin–orbit coupling", "program": "dft", "known_error": "In our tests on 11 semiconductors with no atom heavier than tellurium, r²SCAN's split-off energies were typically 5% under the measured ones (in Carrier and Wei, arXiv:cond-mat/0403409), while its gaps are usually too narrow, and its spin splittings have had only one test against measurement (Sakano et al., arXiv:1205.3005)."}, "notes": ["The bands, and so the gap, were made self-consistent with spin–orbit coupling, with no atom moved.", "Coordinates of k are in the reciprocal axes of the conventional cell.", "The remaining notes are on the crystal's structure and ground state.", "Without spin–orbit coupling, the gap in r²SCAN+rVV10 of a halide of Tl or Pb is typically about 10% too narrow.", "With spin–orbit coupling a gap in r²SCAN+rVV10 is usually too narrow, so it needn't be nearer the real one than the gap without."], "caution": "The crystal's structure or ground state is in some doubt; see the notes after the results.", "values": {"r²SCAN_gap_without_the_coupling_eV": 3.98, "r²SCAN_gap_with_the_coupling_eV": 3.49, "valence_top_at": "near k = (0.01, 0.35, 0.31)", "conduction_bottom_at": "near k = (0.35, 0, 0.5)", "valence_spin_splitting_meV": 51, "valence_spin_splitting_coefficient_α_eV_Å": 0.19, "conduction_spin_splitting_meV": 230}, "structure": {"cell": {"a": 6.642, "b": 6.291, "c": 8.813, "alpha": 57.31, "beta": 87.46, "gamma": 86.52}, "sites": [["Tl", "1a", 0, 0, 0], ["Tl", "1a", 0.5133, 0.4342, 0.432], ["Zn", "1a", 0.4499, 0.5025, 0.8715], ["Zn", "1a", 0.955, 0.7361, 0.5703], ["Br", "1a", 0.3008, 0.8392, 0.5853], ["Br", "1a", 0.2565, 0.4487, 0.1191], ["Br", "1a", 0.4865, 0.1151, 0.8822], ["Br", "1a", 0.7674, 1.053, 0.3228], ["Br", "1a", 0.7956, 0.632, 0.8569], ["Br", "1a", 0.9965, 0.3688, 0.5544]], "relaxed_in": "r²SCAN+rVV10", "starting_structure": "a calculated one from the Open Quantum Materials Database"}, "ground_state": {"method": "r²SCAN+rVV10", "program": "dft", "energy_above_hull_meV_per_atom": 15, "magnetic_order": "none"}, "notes_on_the_results": {"notes": ["Without the coupling, neither edge is a threefold level that lies clear of the other bands, so no split-off energy is given.", "Spins at the valence edge: the band's two branches lie 51 meV apart. The edge lies 0.168 Å⁻¹ from the zone-boundary point k = (0, 0.5, 0.5), where time reversal makes them meet, and 14 meV higher than the band there. Near that point they part by 2αk, with a linear coefficient α of 0.19 eV Å roughly along [1 −1 −3], 0.07 roughly along [2 3 −1], and next to nothing at right angles to both. The spins mix Rashba's pattern with a radial one. Their component along any one axis makes up at most 86% of their squared length, with each direction of k weighted by its splitting squared. Rashba's pattern makes up 41% of the spins' squared length, with the same weights.", "Spins at the conduction edge: the band's two branches lie 233 meV apart. The edge lies 0.138 Å⁻¹ from the zone-boundary point k = (0.5, 0, 0.5), where time reversal makes them meet, and 128 meV lower than the band there. The mean of the two branches is lower at the edge too, and without the coupling the edge already lies 0.13 Å⁻¹ from that point. So it has been moved by something besides the splitting, and no linear coefficient describes it. Close to that point the band's branches part by 2αk, with α of 1.74 eV Å along [1 0 0] and next to nothing across it, which doesn't count as the edge's.", "The remaining notes are on the crystal's structure and ground state.", "The crystal's relaxation moved far from the starting structure."]}, "run_times": {"this_property": ["r²SCAN single point (10 atoms, 36 k-points): 9 s on 4 vCPUs (Intel Xeon).", "r²SCAN single point (10 atoms, 120 k-points): 9 s on 16 vCPUs (AMD EPYC).", "r²SCAN single point with band energies (10 atoms, 36 k-points, bands at 126 k-points): 10 s on 16 vCPUs (AMD EPYC).", "r²SCAN single point with band energies, 2 runs (10 atoms, 36 k-points): 19 s (bands at 36 k-points) and 19 s (bands at 30 k-points) on 4 vCPUs.", "r²SCAN+SOC single point with band energies (10 atoms, 36 k-points, with a search for the band edges over many further k-points): 39 s on 16 vCPUs (Intel Xeon).", "Together these used 19 vCPU-minutes."]}}